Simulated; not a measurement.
{"title": "an adsorbed RhF₂ taking F from the terrace, and leaving as RhF₃, on Rh(111) with 9 F on the cell's terrace", "sort": "a metal adatom's uptake of a ligand, and its desorption", "process": "chemical etching, by neutral molecules or atoms in a vacuum, with no ions, light or solvent", "equation": "*RhF₂ + *F → RhF₃(g)", "notation": "A star marks an atom or group that is bound to the metal, and (g) one molecule in the gas. The adatom is written with every ligand that touches it, whether or not that also touches the terrace.", "surface": "Rh(111), with one Rh adatom as *RhF₂, and 9 further F on the terrace in each cell (9.1 per nm²). A learned potential relaxed 240 arrangements, and DFT 3 of the lowest that have just those ligands on the adatom, a further F near it and a whole terrace. The lowest that kept those ligands and the terrace in DFT is used, and another form may be lower.", "series": [{"series": "A metal's adatom takes a ligand from the terrace and desorbs (the element that it takes: F; the atoms of that element that it already has: 2; its other ligands, which are O atoms: 0; the atoms of that element on the cell's terrace: 9)", "what_changes": "the metal and its face", "here": "Rh on Rh(111)"}, {"series": "A metal's adatom takes a ligand from the terrace and desorbs (the metal and its face: Rh on Rh(111); the element that it takes: F; its other ligands, which are O atoms: 0; the atoms of that element on the cell's terrace: 9)", "what_changes": "the atoms of that element that it already has", "here": 2}, {"series": "A metal's adatom takes a ligand from the terrace and desorbs (the metal and its face: Rh on Rh(111); the element that it takes: F; the atoms of that element that it already has: 2; its other ligands, which are O atoms: 0)", "what_changes": "the atoms of that element on the cell's terrace", "here": 9}], "method": {"slab": "The slab was cut from the bulk crystal, with 4 atomic layers. The lowest 2 are held at the bulk's places. For this record DFT relaxed all but the 32 held atoms of the slab's 76 (Rh₆₅F₁₁), in a periodic cell of 10.71 by 10.71 Å at 120° (0.99 nm²) that is 22.5 Å high.", "dft": "Plane-wave PAW DFT, with a cutoff of 570 eV (around which the plane waves fade out), a 3×3 mesh of k-points centred on Γ, Gaussian smearing of 0.2 eV and a dipole correction. Each gas is one molecule in a box, at the same cutoff. Structures were converged on r²SCAN+rVV10's own forces, to 0.03 eV/Å unless a doubt says otherwise, by our optimiser, in which a learned potential only chooses the next point. Each energy is then a single point with a search for lower electronic states, magnetic ones included. That search keeps the metal's magnetic order.", "search": "Paths were searched with the potential PET-MAD (PET-MAD-S 1.6, learned from r²SCAN without spin), with D3(BJ) added. From 8 choices of reacting atoms it relaxed 407 poses with the bonds half made, tried to climb from 65 of them to saddles, and drove the bonds from 40 other starts, and found 56 paths, repeats included. The choices were of these sorts: with F pulled along the terrace; with F pulled off the terrace. 5 of the lowest paths were then tried in DFT. The record gives the lowest, preferring those without side reactions. Each saddle has a negative curvature in DFT, and was followed down on both sides. A lower path, or another reaction altogether, may exist. Beside those counts, a second search from 77 new starts, with another learned potential, offered DFT one further path. The path leaves out a move of over 1 Å on the terrace. So a learned potential tried 222 hops, turns and uptakes, in search of a whole route, with any minima that the terrace's symmetry or an exchange of like atoms relates taken as one. DFT sized 1 route, by a few steps of relaxation at new minima, and across the proposed modes of new saddles.", "zero_point_terms": "They are harmonic, from the vibrations of 8 atoms at and around the reacting bonds, with all the others held.", "warnings": "The optimiser's points go through the program's interface for dynamics, which can warn of a trajectory's energy whenever the search jumps to an unrelated structure. A real change of electronic state at a given structure shows against its single point, and is then listed as a doubt."}, "known_errors": ["This sort of step hasn't been checked against measurements. In a related check of 14 measured bonds of H, O, Cl and I atoms to metals, r²SCAN+rVV10 overbound by a mean 12% (28% in the four with a halogen), where RPBE erred by 5%.", "In 25 such steps whose site and path were searched again, from other seeds and harder, the barrier moved by a mean 0.09 eV (16%). It fell by 0.1 to 0.2 eV in four, and rose by 0.1 to 0.5 eV in six. ", "Energies are electronic ones, extrapolated to no smearing, with no zero-point, thermal or entropy terms and no spin–orbit coupling. They hold for this slab and coverage, and the slab's size wasn't varied for this case.", "The adatom stands for one that a step edge, an ion or earlier etching has supplied, and the cost of making it isn't included. Real metals often etch through a thicker reacted layer, or as dimers and trimers, which weren't calculated."], "doubts": ["The leaving molecule has an open shell, for which semilocal DFT without spin–orbit coupling is less sure. That bears only on the energies to the gas.", "Some of these results are doubtful; see the notes after them."], "reacting_bonds": {"mechanism_searched": "The adatom binds one more F, which may also stay bound to the terrace. The path ends at the adsorbed RhF₃, if that has a minimum, and the desorption is then given only as an energy.", "bonds_to_form": ["Rh65–F70"], "bonds_free_to_break_or_stay": ["Rh63–F70"]}, "outcome": "One saddle was found on the path. The step's largest rise is from the path's end to the products apart. The barrier counts from before a move of 1.2 Å to the path's start, whose own saddle wasn't located. At the path's end the new ligand is on 1 terrace atom.", "values": [{"quantity": "barrier", "definition": "The energy of the saddle less that of the surface before the step. The path itself starts 0.11 eV above the latter, and no saddle between those two was converged.", "eV": {"r²SCAN+rVV10": 0.12, "rev-vdW-DF2": 0.1, "RPBE": 0.09}, "agreement": "The slab's 2 methods with dispersion span 0.02 eV, or 17% of r²SCAN+rVV10's value.", "zero_point_term_to_add_eV": {"r²SCAN+rVV10": 0.0}}, {"quantity": "reverse barrier", "definition": "The energy of the saddle less that of the path's end.", "eV": {"r²SCAN+rVV10": 0.19, "rev-vdW-DF2": 0.07, "RPBE": 0.13}, "agreement": "The slab's 2 methods with dispersion span 0.12 eV, or 63% of r²SCAN+rVV10's value.", "zero_point_term_to_add_eV": {"r²SCAN+rVV10": -0.02}}, {"quantity": "largest rise", "definition": "Each method's own largest rise from one state to a later one, between the reactants and the products, among the states that it calculated. In r²SCAN+rVV10 it's from the path's end to the products apart.", "eV": {"r²SCAN+rVV10": 2.57, "rev-vdW-DF2": 2.14, "RPBE": 0.49}, "agreement": "The slab's 2 methods with dispersion span 0.43 eV, or 17% of r²SCAN+rVV10's value.", "zero_point_term_to_add_eV": {"r²SCAN+rVV10": -0.03}}, {"quantity": "reaction energy", "definition": "The energy of the products apart less that of the surface before the step. It's negative where the step releases energy. The surface after is the lowest of 3 relaxed forms.", "eV": {"r²SCAN+rVV10": 2.5, "rev-vdW-DF2": 2.14, "RPBE": 0.45}, "agreement": "The slab's 2 methods with dispersion agree on the sign, and span 0.36 eV, or 14% of r²SCAN+rVV10's value. RPBE, without dispersion, has the same sign as r²SCAN+rVV10.", "zero_point_term_to_add_eV": {"r²SCAN+rVV10": -0.02}}, {"quantity": "reaction energy before anything leaves", "definition": "The energy of the path's end less that of the surface before the step. The path's end may not be the adsorbed product's lowest form.", "eV": {"r²SCAN+rVV10": -0.07, "rev-vdW-DF2": 0.03, "RPBE": -0.04}, "agreement": "The slab's 2 methods with dispersion lie on both sides of zero, and span 0.10 eV. RPBE, without dispersion, has the same sign as r²SCAN+rVV10.", "zero_point_term_to_add_eV": {"r²SCAN+rVV10": 0.01}}, {"quantity": "desorption energy of what leaves", "definition": "The energy of the products apart less that of the path's end. It includes the surface's relaxation afterwards, and no barrier to it was searched for. The path's end may not be the adsorbed product's lowest form.", "eV": {"r²SCAN+rVV10": 2.57, "rev-vdW-DF2": 2.12, "RPBE": 0.49}, "agreement": "The slab's 2 methods with dispersion agree on the sign, and span 0.45 eV, or 18% of r²SCAN+rVV10's value. RPBE, without dispersion, has the same sign as r²SCAN+rVV10.", "zero_point_term_to_add_eV": {"r²SCAN+rVV10": -0.03}}, {"quantity": "reaction energy to the lowest adsorbed product found", "definition": "The energy of the lowest adsorbed product of a separate search, to which no path was calculated, less that of the surface before the step. In it the adatom is on 3 terrace atoms, and has F at 1.85 Å (clear of the terrace), F at 1.99 Å (on 1 terrace atom) and F at 2.00 Å (on 1 terrace atom).", "eV": {"r²SCAN+rVV10": -0.26, "rev-vdW-DF2": -0.39, "RPBE": -0.61}, "agreement": "The slab's 2 methods with dispersion agree on the sign, and span 0.13 eV, or 50% of r²SCAN+rVV10's value. RPBE, without dispersion, has the same sign as r²SCAN+rVV10."}, {"quantity": "desorption energy from the lowest adsorbed product found", "definition": "The energy of the products apart less that of this adsorbed product. No barrier to it was searched for.", "eV": {"r²SCAN+rVV10": 2.76, "rev-vdW-DF2": 2.53, "RPBE": 1.05}, "agreement": "The slab's 2 methods with dispersion agree on the sign, and span 0.23 eV, or 8% of r²SCAN+rVV10's value. RPBE, without dispersion, has the same sign as r²SCAN+rVV10."}], "rate_constants": {"about": "log₁₀ of rates in s⁻¹ over one saddle at one site, by harmonic transition-state theory. Each takes its method's energies, and r²SCAN+rVV10's quantum vibrations of the atoms that the zero-point terms cover, with those under 50 cm⁻¹ raised to that. The spread is that of the methods with dispersion. It isn't the whole error, since tunnelling, other paths, anharmonic motion and the other atoms' entropy are left out. None is given where a barrier is too low for the theory, or from a molecule that the method binds by under 3kT. They haven't been checked against measurements, and aren't rates of growth or etching.", "tables": [{"of": "From the surface before the step over the saddle. The products lie above this saddle, so the whole step can be far slower.", "rates": [{"celsius": 25, "log10_per_second": {"r²SCAN+rVV10": 10.4, "rev-vdW-DF2": 10.7, "RPBE": 10.8}, "spread_in_decades": 0.3}, {"celsius": 250, "log10_per_second": {"r²SCAN+rVV10": 11.3, "rev-vdW-DF2": 11.4, "RPBE": 11.5}, "spread_in_decades": 0.1}, {"celsius": 600, "log10_per_second": {"r²SCAN+rVV10": 11.7, "rev-vdW-DF2": 11.8, "RPBE": 11.8}, "spread_in_decades": 0.1}]}, {"of": "Backwards from the path's end over the saddle.", "rates": [{"celsius": 25, "log10_per_second": {"r²SCAN+rVV10": 9.8, "rev-vdW-DF2": 11.8, "RPBE": 10.8}, "spread_in_decades": 2.0}, {"celsius": 250, "log10_per_second": {"r²SCAN+rVV10": 11.2, "rev-vdW-DF2": null, "RPBE": 11.7}}, {"celsius": 600, "log10_per_second": {"r²SCAN+rVV10": 11.9, "rev-vdW-DF2": null, "RPBE": 12.2}}]}]}, "notes": ["In the surface after the step the other adsorbed F atoms are in the lowest arrangement that was relaxed for this record, so the energies to the gas include their rearranging.", "In rev-vdW-DF2 the atoms' moments differ much from r²SCAN+rVV10's in the surface before the step, the saddle, the path's end and the surface after the step.", "In RPBE the atoms' moments differ much from r²SCAN+rVV10's in the surface before the step, the saddle, the path's end and the surface after the step."], "states": {"about": "All of these are r²SCAN+rVV10's, unless a key names another method. An atom's number is its place in the cell, and a bonded neighbour is any atom within about 1.3 times the sum of the covalent radii, which at a saddle can be a mere contact. Energies count from the surface before the step, with any arriving gas far away. An imaginary wavenumber is from DFT's curvature along a direction that the optimiser's model gave, so its size is a lower limit. Atoms' moments are Hirshfeld's. Where a molecule has no bound empty level, its LUMO is a state of its box. A d band's centre is taken from 10 eV below the Fermi level to 5 eV above. The dipole is the whole cell's, and is positive where its positive end is on top.", "in_order": [{"state": "the surface before the step", "is": "a minimum", "energy_eV": 0.0, "lengths_Å": {"Rh65–F70": 3.63, "Rh63–F70": 2.12}, "bonded_neighbours_Å": {"Rh63": "F70 2.12, F76 2.25, 9 Rh at 2.61 to 2.80", "Rh65": "F66 1.96, F67 1.98, Rh52 2.48, Rh53 2.48, Rh49 3.09, Rh56 3.14", "F70": "Rh51 2.10, Rh63 2.12"}, "bader_charges_e": {"Rh63": 0.39, "Rh65": 0.79, "F70": -0.59}, "moments_muB": {"cell": 2.3, "Rh63": -0.49, "Rh65": -0.6, "F70": -0.06}, "work_function_eV": 7.01, "d_band_centres_from_the_fermi_level_eV": {"Rh63": -2.2, "Rh65": -1.43}, "cell's_moment_by_method_muB": {"r²SCAN+rVV10": 2.3, "rev-vdW-DF2": 0.0, "RPBE": 0.0}, "dipole_e_Å": -0.98}, {"state": "the path's start", "is": "a minimum", "energy_eV": 0.11, "lengths_Å": {"Rh65–F70": 2.82, "Rh63–F70": 2.18}, "other_bonds_since_the_reactants": "Rh52–F70 formed, and Rh51–F70 parted"}, {"state": "the saddle", "is": "a saddle", "energy_eV": 0.12, "lengths_Å": {"Rh65–F70": 2.59, "Rh63–F70": 2.41}, "angles_deg": {"Rh63–F70–Rh65": 136}, "imaginary_wavenumber_per_cm": 136, "bonded_neighbours_Å": {"Rh63": "F76 2.16, 9 Rh at 2.61 to 2.77", "Rh65": "F66 1.98, F67 1.99, Rh53 2.42, Rh52 2.53, Rh49 3.08", "F70": "Rh52 2.03"}, "bader_charges_e": {"Rh63": 0.32, "Rh65": 0.86, "F70": -0.59}, "moments_muB": {"cell": 2.45, "Rh63": -0.24, "Rh65": -0.49, "F70": -0.04}, "work_function_eV": 7.02, "dipole_e_Å": -0.99, "other_bonds_since_the_reactants": "Rh52–F70 formed, and Rh51–F70 parted"}, {"state": "the path's end", "is": "a minimum", "energy_eV": -0.07, "lengths_Å": {"Rh65–F70": 2.1, "Rh63–F70": 2.98}, "bonded_neighbours_Å": {"Rh63": "F76 2.10, 9 Rh at 2.60 to 2.74", "Rh65": "F66 2.00, F67 2.02, F70 2.10, Rh53 2.46, Rh52 2.65, Rh49 3.11", "F70": "Rh52 2.07, Rh65 2.10"}, "bader_charges_e": {"Rh63": 0.27, "Rh65": 1.0, "F70": -0.58}, "moments_muB": {"cell": 1.91, "Rh63": -0.13, "Rh65": -1.07, "F70": -0.12}, "work_function_eV": 7.05, "dipole_e_Å": -1.0, "other_bonds_since_the_reactants": "Rh52–F70 formed, and Rh51–F70 parted"}, {"state": "the surface after the step", "is": "a minimum", "bonded_neighbours_Å": {"Rh63": "F73 2.17, 9 Rh at 2.61 to 2.71"}, "bader_charges_e": {"Rh63": 0.24}, "moments_muB": {"cell": 4.03, "Rh63": -0.28}, "work_function_eV": 7.17, "cell's_moment_by_method_muB": {"r²SCAN+rVV10": 4.0, "rev-vdW-DF2": 0.0, "RPBE": 0.0}, "dipole_e_Å": -1.08}, {"state": "the leaving gas", "is": "a molecule of RhF₃", "lengths_Å": {"Rh65–F70": 1.82}, "bonded_neighbours_Å": {"Rh65": "F67 1.82, F70 1.82, F66 1.85", "F70": "Rh65 1.82"}, "bader_charges_e": {"Rh65": 1.53, "F70": -0.52}, "moments_muB": {"molecule": 2.0, "Rh65": 1.43, "F67": 0.23, "F70": 0.23, "F66": 0.12}, "homo_lumo_gap_eV": {"r²SCAN+rVV10": 1.37}}]}, "structures": {"about": "Positions in Å of the reacting groups and the atoms that hold them, with the vacuum along +z. The minima and saddles are r²SCAN+rVV10's. The slab is periodic in its plane, so two bonded atoms may be printed a cell apart.", "the path's start": "Rh49 -0.01 6.20 12.53; Rh52 1.37 3.86 12.59; Rh53 2.65 6.18 12.46; Rh56 4.02 3.87 12.51; Rh63 0.07 1.56 12.53; Rh65 2.05 5.20 14.59; F66 0.29 6.11 14.56; F67 3.75 4.17 14.54; F70 0.99 2.61 14.21", "the saddle": "Rh49 -0.01 6.20 12.53; Rh52 1.35 3.84 12.57; Rh53 2.66 6.18 12.47; Rh56 4.01 3.87 12.50; Rh63 0.05 1.55 12.52; Rh65 2.04 5.19 14.59; F66 0.28 6.10 14.57; F67 3.75 4.18 14.54; F70 1.13 2.78 14.28", "the path's end": "Rh49 0.00 6.19 12.54; Rh52 1.34 3.82 12.54; Rh53 2.66 6.18 12.45; Rh56 4.00 3.87 12.51; Rh63 0.02 1.54 12.50; Rh65 2.07 5.25 14.65; F66 0.28 6.12 14.57; F67 3.84 4.28 14.54; F70 1.31 3.29 14.54"}, "notes_on_the_results": {"doubts": ["In r²SCAN+rVV10 this slab is slightly lower with weak magnetic moments, which are probably an artefact of the functional.", "The program warned of the electronic state or energy of the surface after the step (unconfirmed state)."]}, "run_times": ["search for an adatom's site with the learned potential PET-MAD and D3(BJ), 2 runs (76 atoms): 873 to 1,161 s each on 16 vCPUs (AMD EPYC).", "r²SCAN+rVV10 relaxation, with the learned potential PET-MAD choosing the steps, 13 runs (72 to 76 atoms): 225 to 5,187 s each on 16 vCPUs (AMD EPYC, Intel Xeon).", "r²SCAN+rVV10 single point, with a search for lower electronic states, 16 runs (72 to 76 atoms): 516 to 4,262 s each on 16 vCPUs (AMD EPYC, Intel Xeon, Intel Xeon Platinum 8488C).", "r²SCAN+rVV10 relaxations of a molecule in the DFT code, from several shapes and spins (4 atoms): 2,232 s on 8 vCPUs (Intel Xeon).", "starts for a second search with the learned potential PET-MAD and D3(BJ), 2 runs (76 atoms): 249 to 256 s each on 8 vCPUs (Intel Xeon).", "searches for saddles and their ends with a learned potential, and not DFT, 7 runs (76 atoms): 38 to 123 s each on one shared H100.", "single points on a second search's paths with the learned potential PET-MAD and D3(BJ), 2 runs (76 atoms): 55 to 110 s each on 4 vCPUs (AMD EPYC, Intel Xeon).", "search for the step's paths with the learned potential PET-MAD and D3(BJ), 2 runs (76 atoms): 1,367 to 3,474 s each on 16 vCPUs (AMD EPYC).", "r²SCAN+rVV10 search for saddles and their ends in the DFT code, with the learned potential PET-MAD choosing the steps (76 atoms): 13,605 s on 16 vCPUs (AMD EPYC).", "relaxations with the learned potential PET-MAD and D3(BJ) (72 atoms): 717 s on 8 vCPUs (AMD EPYC).", "r²SCAN+rVV10 relaxation of a molecule in the DFT code, with the learned potential PET-MAD choosing the steps, 4 runs (4 atoms): 282 to 1,308 s each on 8 vCPUs (Intel Xeon).", "r²SCAN+rVV10 single point of a molecule in the DFT code, with a search for lower electronic states, 3 runs (4 atoms): 112 to 177 s each on 8 vCPUs (Intel Xeon).", "rev-vdW-DF2 single point of a molecule in the DFT code, with a search for lower electronic states (4 atoms): 34 s on 8 vCPUs (Intel Xeon).", "RPBE single point of a molecule in the DFT code, with a search for lower electronic states (4 atoms): 17 s on 8 vCPUs (Intel Xeon).", "rev-vdW-DF2 single point, with a search for lower electronic states, 2 runs (76 atoms): 269 to 439 s each on 16 vCPUs (AMD EPYC, Intel Xeon).", "RPBE single point, with a search for lower electronic states, 2 runs (76 atoms): 437 to 507 s each on 16 vCPUs (AMD EPYC, Intel Xeon 6975P-C).", "rev-vdW-DF2 single points on 3 structures in the DFT code, with a search for lower electronic states (76 atoms): 1,378 s on 16 vCPUs (Intel Xeon).", "RPBE single points on 3 structures in the DFT code, with a search for lower electronic states (76 atoms): 525 s on 16 vCPUs (AMD EPYC).", "r²SCAN+rVV10 force constants by finite differences in the DFT code, 4 runs (72 to 76 atoms): 3,069 to 6,923 s each on 16 vCPUs (AMD EPYC, AMD EPYC 9R45, Intel Xeon).", "r²SCAN+rVV10 force constants by finite differences in the DFT code (4 atoms): 384 s on 8 vCPUs (Intel Xeon).", "relaxations with a learned potential, and not DFT (76 atoms): 1 s on one shared H100.", "r²SCAN+rVV10 rough relaxation of a proposed saddle across its mode in the DFT code, with the learned potential PET-MAD choosing the steps (76 atoms): 1,106 s on 16 vCPUs (AMD EPYC 9755)."]}